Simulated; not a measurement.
{"formula": "Ba8MgIn2", "space_group": "Immm", "property": "Bader charges", "method": {"name": "r²SCAN, with Bader's analysis of the density", "program": "our DFT code", "known_error": "In our tests on over 100 crystals, our DFT code's and VASP's mean charges of an element differed by 0.01 e in the median, and by about 0.3 e at most, in perchlorates, where our DFT code's match a calculation with all the electrons."}, "notes": ["Sites are numbered by element in the order of the structure's list, and are given only where an element's atoms differ by 0.05 e or more.", "A Bader charge is not an oxidation state: in a salt it's usually smaller, and in an alloy it also counts how the atoms share the space.", "Our own script averages the atoms' charges, and gives any maximum of the density on a bond between two like atoms of a non-metal or metalloid to those atoms.", "Electrons between the atoms, as in an electride, count as an atom's unless the density has a maximum there."], "caution": "The crystal's structure or ground state is in some doubt; see the notes after the results.", "structure": {"cell": {"a": 5.933, "b": 10.06, "c": 17.333}, "sites": [["Ba", "4g", 0, 0.326, 0], ["Ba", "4i", 0, 0, 0.1436], ["Ba", "8l", 0, 0.2136, 0.3405], ["Mg", "2b", 0, 0.5, 0.5], ["In", "4j", 0.5, 0, 0.3042]], "relaxed_in": "r²SCAN", "starting_structure": "a calculated one from the Alexandria database"}, "values": {"mean_charges_e": {"Ba": 0.77, "Mg": -1.7, "In": -2.24}, "charges_of_unlike_sites_e": {"Ba1": 0.62, "Ba2": 0.7, "Ba3": 0.89}, "mean_basin_volumes_Å3": {"Ba": 40.2, "Mg": 65.2, "In": 65.1}}, "ground_state": {"method": "r²SCAN", "program": "our DFT code", "energy_above_hull_meV_per_atom": 50, "magnetic_order": "ferrimagnetic"}, "notes_on_the_results": {"notes": ["The remaining notes are on the crystal's structure and ground state.", "Another structure of this formula, one from Alexandria in space group C2/m, lies 40 meV per atom below the crystal.", "DFT often gives a metal weak moments that the real one lacks, so this one's may not be real."]}, "run_times": {"this_property": ["Our DFT code, r²SCAN single point with Bader charges (11 atoms, 192 k-points, spin-polarised): 36 s on 16 vCPUs (AMD EPYC)."]}}